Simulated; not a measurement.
{"formula": "Mg2ZnP2", "space_group": "P3m1", "property": "point defect", "of": {"defect": "Mg on Zn's site"}, "method": {"name": "HSE06 supercell at one k-point, with the atoms held where r²SCAN left them after a search in PBEsol, and corrected for its size", "program": "VASP 6.6.1, with our DFT code for the band gap and the permittivities, and pydefect 0.10.1 for the correction"}, "notes": ["Charges from +2 to −2 were calculated, in a supercell of 50 atoms whose images lie 9.6 Å apart. There, at one mean-value k-point, away from Γ, VASP relaxed 15 defect structures with PBEsol, and then, with r²SCAN, the best at each charge that the defect held. A relaxation stops, often at its first step in the second functional, once it is predicted to gain under 4 meV more in the first or 8 meV in the second, and that gain is counted. One that runs out of steps may have up to 50 meV left. The size correction (after Kumagai and Oba) uses a static permittivity of 22 to 26 by axis.", "VASP then ran HSE06 on one of the defect's structures and on the perfect cell, with the atoms held. Those are the states that were stable in r²SCAN or might become so, and the hybrid hasn't tested any other charge. The valence-band top is the perfect cell's highest level, moved by r²SCAN's step from its k-point to the true top, and the gap of 1.7 eV is HSE06's by our DFT code.", "An electron that might trap itself beside it wasn't sought. Only the nearest neighbours are listed, so longer bonds may be left out.", "The remaining notes are on the crystal's structure and ground state.", "The gap in r²SCAN is typically 20 to 30% too narrow, by our tests."], "structure": {"cell": {"a": 4.015, "c": 6.551}, "sites": [["Mg", "1a", 0, 0, 0], ["Mg", "1b", "1/3", "2/3", 0.3596], ["Zn", "1c", "2/3", "1/3", 0.7272], ["P", "1a", 0, 0, 0.6099], ["P", "1c", "2/3", "1/3", 0.1335]], "relaxed_in": "r²SCAN", "starting_structure": "a calculated one from the Materials Project"}, "values": {"host_band_gap_eV": 1.65, "stable_charges": [0], "transition_levels": []}, "ground_state": {"method": "r²SCAN", "program": "our DFT code", "energy_above_hull_meV_per_atom": 15, "magnetic_order": "none"}, "notes_on_the_results": {"notes": ["The defect is neutral at every Fermi level, with no level found in the gap. No positive state was found to be stable in the gap. No negative state was found to be stable in the gap.", "Counting from the valence-band top, the study from r²SCAN's energies, in the same gap, has no level in the gap.", "At a charge of 0, it has 4 P at 2.53 to 2.70 Å and 3 Mg at 3.01 to 3.04 Å, where Zn had 4 P at 2.44 to 2.66 Å and 3 Mg at 2.93 Å."], "on_the_method": {"known_error": "This sort of defect wasn't checked systematically, but donors' levels deeper than 0.1 eV were 0.3 eV from measured ones on average, and anion vacancies' 0.5 eV."}}, "run_times": {"this_property": ["Our DFT code, r²SCAN single point (5 atoms, 144 k-points): 5 s on 4 vCPUs (AMD EPYC).", "Our DFT code, HSE06 single point with band energies (5 atoms, 196 k-points, bands at 3 k-points): 33 s on 16 vCPUs (AMD EPYC).", "Our DFT code, r²SCAN single point with band energies (5 atoms, 243 k-points, bands at 4 k-points): 6 s on 4 vCPUs (AMD EPYC).", "Our DFT code, r²SCAN DFPT Γ-point phonons, permittivity and Born charges with their ground state (5 atoms, 196 k-points, 600-point k-mesh for the density and further k-points of its own for the field's response): 52 s on 4 vCPUs (AMD EPYC 9R45).", "pydefect, finite-size charge corrections, 12 runs: 3 s each on 4 vCPUs (AMD EPYC), summing to 36 s.", "Its runs, timed or not, include those on the perfect crystal, and the semilocal search for the defect's structures."]}}